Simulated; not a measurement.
{"formula": "La6Al2CO", "space_group": "Fm-3m", "property": "relaxed structure and formation energy", "method": {"name": "r²SCAN", "program": "dft", "known_error": "On alloys and other crystals with few anions or none in our tests, it missed measured formation enthalpies by 0.05 eV per atom and volumes by 1.5% on average. Its competing phases and elements may have used one too. Put on one zero, their energies agreed within 0.13 meV per atom in nine of ten, but about one magnetic run in fifty ended in another state."}, "notes": ["A learned potential took the relaxation's first steps, and DFT finished it. No distortion of lower symmetry was looked for, except any that an order of spins or orbitals brings, so the crystal may be unstable against one.", "The hull is built from a list of measured and predicted phases of these elements, in the same method. Most of those were relaxed by a learned potential and then loosely by DFT, which in a few left the potential's cell as it was.", "The states at the Fermi level are averaged over about 0.1 eV.", "Our list of phases has no other structure of this formula, so none was compared."], "values": {"formation_energy_eV_per_atom": -0.913, "energy_above_hull_meV_per_atom": 0, "cohesive_energy_eV_per_atom": 5.04, "band_gap_eV": 0.0, "states_at_fermi_level_per_eV_per_atom": 0.48, "unenhanced_sommerfeld_coefficient_mJ_per_K2_per_mol_of_atoms": 1.13, "density_g_per_cm3": 5.63, "volume_Å3_per_atom": 27.01, "magnetic_order": "none", "dimensions_of_bonding": 3, "is_polar": false, "nearest_neighbours_Å": {"La–C": 2.55, "La–O": 2.58, "La–Al": 3.63}, "neighbours": {"La": "1 C at 2.55 Å, 1 O at 2.58 Å (C–La–O 180°), 8 La (4 at 3.61 and 4 at 3.64 Å) and 4 Al at 3.63 Å", "Al": "12 La at 3.63 Å [cuboctahedron]", "C": "6 La at 2.55 Å [CLa₆ octahedron]", "O": "6 La at 2.58 Å [OLa₆ octahedron]"}, "lowest_mixture_of_other_formulas": [{"formula": "La3AlO", "space_group": "Pm-3m", "share_of_atoms": 0.5, "formation_energy_eV_per_atom": -1.459, "structure_is_from": "the Materials Project"}, {"formula": "La2C", "space_group": "R-3m", "share_of_atoms": 0.3, "formation_energy_eV_per_atom": -0.223, "structure_is_by_analogy": true}, {"formula": "LaAl", "space_group": "Cmcm", "share_of_atoms": 0.2, "formation_energy_eV_per_atom": -0.466, "structure_is_from": "the Materials Project"}], "energy_above_that_mixture_meV_per_atom": -23}, "structure": {"cell": {"a": 10.261}, "sites": [["La", "24e", 0.2489, 0, 0], ["Al", "8c", 0.25, 0.25, 0.25], ["C", "4a", 0, 0, 0], ["O", "4b", 0.5, 0.5, 0.5]], "relaxed_in": "r²SCAN", "before_relaxation": {"source": "a guess, made by putting other elements into another crystal's structure, and relaxing or resizing it with learned potentials", "space_group": "Fm-3m", "cell": {"a": 10.202}, "sites": [["La", "24e", 0.2488, 0, 0], ["Al", "8c", 0.25, 0.25, 0.25], ["C", "4a", 0, 0, 0], ["O", "4b", 0.5, 0.5, 0.5]]}}, "notes_on_the_results": {"notes": ["The formation energy is relative to double hcp La, fcc Al, graphite and O₂ molecules.", "The relaxed crystal is itself among the listed phases, one built by analogy with a form of La₆Al₂ON.", "No lower state came from starting with parallel spins."]}, "run_times": {"relaxation_and_ground_state": ["The learned potential PET-MAD, first guess at the structure, which DFT may not use (10 atoms): 14 s on 4 vCPUs (AMD EPYC).", "r²SCAN single point, 5 runs (10 atoms): from 8 s (5×5×5 k-mesh, light settings) to 19 s (5×5×5 k-mesh, spin-polarised, light settings) on 4 vCPUs (AMD EPYC), summing to 67 s.", "r²SCAN relaxation (10 atoms, 5×5×5 k-mesh, 5 steps): 13 s on 4 vCPUs (AMD EPYC).", "r²SCAN single point with band energies (10 atoms, 6×6×6 k-mesh, bands at 47 k-points): 23 s on 4 vCPUs (AMD EPYC).", "Together these used 7.8 vCPU-minutes."]}}